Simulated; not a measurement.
{"formula": "ZrB12", "space_group": "Fm-3m", "property": "the elastic constants, and the bulk, shear and Young's moduli, in a hybrid", "method": {"name": "small strains in a hybrid, starting from the crystal as relaxed in r²SCAN0", "program": "dft", "run_in": "r²SCAN0", "as_run": ["The DFT code strained the relaxed crystal in r²SCAN0. Its stresses are corrected for a coarse k-mesh by runs of r²SCAN. r²SCAN has next to no gap there, so a second coarse mesh checks that correction. With unscreened exchange a metal's shear constants may be further off."], "in_general": "The crystal is strained slightly along each independent direction, in the hybrid that relaxed it and its own magnetic order. Each cell's atoms are relaxed on a coarse k-mesh, and r²SCAN's change of stress on a fine one corrects for that, except in a magnetic or correlated insulator, or where a strain nearly closes r²SCAN's gap. The moduli are Hill's means at 0 K. The DFT code relaxes the crystal and each strained cell's atoms, and gives the stresses. Our own scripts combine them and fit the constants.", "caveats": ["Those differ slightly, which adds to the error of any difference between the runs, and can by itself fail a check."]}, "notes": ["The DFT code strained the relaxed crystal in r²SCAN0. Its stresses are corrected for a coarse k-mesh by runs of r²SCAN. r²SCAN has next to no gap there, so a second coarse mesh checks that correction. With unscreened exchange a metal's shear constants may be further off."], "structure": {"cell": {"a": 7.365}, "sites": [["Zr", "4a", 0, 0, 0], ["B", "48i", 0.5, 0.1697, 0.1697]], "relaxed_in": "r²SCAN0", "starting_structure": "a measured one from the Crystallography Open Database"}, "values": {"bulk_modulus_in_GPa": 249, "shear_modulus_in_GPa": 215, "Young's_modulus_in_GPa": 500}, "notes_on_the_results": {"notes": ["Elastic constants in GPa (atoms relaxed under strains of about 2%): C₁₁ = 443, C₁₂ = 152, C₄₄ = 279.", "A polycrystal, by Hill's mean: bulk modulus 249 GPa, shear modulus 215 GPa, Young's modulus 500 GPa, Poisson's ratio 0.17.", "With 216 k-points on the coarse mesh in place of 125, the bulk and shear moduli are 249 and 223 GPa, and single strains' stiffnesses move by up to 12%.", "Held at r²SCAN0's lattice and not its own, and with its atoms relaxed, r²SCAN gives a bulk modulus of 249 GPa and a shear modulus of 221 GPa."], "on_the_method": {"caveats": ["With 216 k-points on the coarse mesh in place of 125, the bulk and shear moduli are 249 and 223 GPa, and single strains' stiffnesses move by up to 12%."]}}, "run_times": {"this_calculation": ["r²SCAN relaxation in a fixed cell for the elastic constants, 3 runs (13 atoms, 11×11×11 k-mesh): from 5 s (3 steps) to 26 s (5 steps) on 16 vCPUs (AMD EPYC), summing to 52 s.", "r²SCAN0 relaxation in a fixed cell for the elastic constants, 2 runs (13 atoms, 5×5×5 k-mesh, 5 steps): 68 s to 1.7 min each on 16 vCPUs (AMD EPYC).", "r²SCAN single point for the elastic constants, 4 runs (13 atoms): from 3 s (5×5×5 k-mesh) to 6 s (6×6×6 k-mesh) on 4 vCPUs (AMD EPYC), summing to 18 s.", "r²SCAN single point for the elastic constants, 2 runs (13 atoms, 11×11×11 k-mesh): 3 to 7 s each on 16 vCPUs (AMD EPYC).", "r²SCAN0 single point for the elastic constants, 2 runs (13 atoms, 6×6×6 k-mesh): 35 to 47 s each on 16 vCPUs (AMD EPYC).", "Together these used 85 vCPU-minutes."]}}